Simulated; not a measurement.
{"formula": "Sc8CoZn2", "space_group": "C2/m", "property": "orbital make-up of the electronic states", "method": {"name": "r²SCAN, with Löwdin's projections of the states", "program": "our DFT code", "known_error": "In our tests on 61 crystals, our DFT code and VASP agreed within 0.05 eV on a centre and 1 point on a share nine times in ten, but another choice of orbitals often changes a share by 10 to 60% of itself, and typically moves a centre by 0.1 eV, or by 0.3 for an early metal's d and 0.7 for a metal's p."}, "notes": ["Our DFT code projects the states on free atoms' orbitals, made orthogonal by Löwdin's method, and our own script averages over energy, so counts and shares are approximate.", "A shell's centre is the mean energy of the middle 80% of its filled states, over all its element's atoms, and its marks are the means around their 10% and 90% points. Its count includes its share of the bonds, so a formally empty shell has one too.", "In our tests against measurement (in arXiv:1505.05245 and arXiv:2007.11150), r²SCAN put the d states of Zn and Cd 1.6 to 3.2 eV too high.", "Energies are from the Fermi level, and states are counted down to −12 eV, or −17 for Sc 3d and Zn 3d. A shell may have gaps between its marks, so its centre is a mean and needn't be a level. Weight in a distant band can pull a mark far out, and the centre too.", "Densities of states are of both spins, and are converged to about 5%, except beside narrow peaks and in dips. Those at the Fermi level are averaged over about 0.1 eV, so beside a steep edge they take in its tail.", "The rest of the states lies in shells that aren't named, such as most elements' outer s, or in no orbital, as between the atoms. Most metals' empty p shells aren't projected on, so their neighbours' counts and shares take in part of that weight.", "The d shell of Sc is wide enough to take in part of the neighbours' states, so its weight in the filled states and at the Fermi level can be too high.", "The remaining notes are on the crystal's structure and ground state.", "r²SCAN puts the magnetic metals Cr, Fe and Co too low in energy beside many of their compounds, so one that has been made can seem unstable, most of all where that element is among its competing phases.", "r²SCAN can give a metal moments that are too large, or that the real one lacks, and can choose the wrong order."], "caution": "The crystal's structure or ground state is in some doubt; see the notes after the results.", "values": {"filled_shells": {"Sc 3d": {"electrons_per_atom": 2.0, "centre_eV": -1.32, "lower_mark_eV": -3.2, "upper_mark_eV": -0.3}, "Co 3d": {"electrons_per_atom": 7.9, "centre_eV": -2.11, "lower_mark_eV": -3.1, "upper_mark_eV": -1.2}, "Zn 3d": {"electrons_per_atom": 9.9, "centre_eV": -7.36, "lower_mark_eV": -7.4, "upper_mark_eV": -7.3}}, "states_at_the_fermi_level_per_eV_per_atom": 0.56, "mean_states_per_eV_per_atom_in_ranges_from_the_fermi_level": {"−1.5 to 0 eV": 0.94, "−0.3 to 0 eV": 0.53, "0 to 0.3 eV": 0.76, "0 to 1.5 eV": 1.35}, "shares_at_the_fermi_level_percent": {"Sc 3d": 78, "Co 3d": 6, "the rest": 16}, "states_at_the_fermi_level_per_eV_per_atom_of_its_element": {"Sc 3d": 0.6, "Co 3d": 0.35, "Zn 3d": 0.013}}, "structure": {"cell": {"a": 16.074, "b": 4.8, "c": 6.265, "beta": 109.49}, "sites": [["Sc", "4i", 0.0909, 0, 0.4386], ["Sc", "4i", 0.1598, 0, 0.9661], ["Sc", "4i", 0.303, 0, 0.6991], ["Sc", "4i", 0.4767, 0, 0.2116], ["Co", "2a", 0, 0, 0], ["Zn", "4i", 0.3195, 0, 0.29]], "relaxed_in": "r²SCAN", "starting_structure": "a calculated one from the Alexandria database"}, "ground_state": {"method": "r²SCAN", "program": "our DFT code", "energy_above_hull_meV_per_atom": 28, "magnetic_order": "antiferromagnetic", "kind_of_order_is_decided_in_this_method": false}, "notes_on_the_results": {"notes": ["Within 1.5 eV of the Fermi level the density of states, per eV and atom and averaged over about 0.1 eV, is highest (1.64) at +1.00 eV. Within 1.5 eV of the Fermi level it is lowest (0.49) at −0.15 eV.", "The remaining notes are on the crystal's structure and ground state.", "The magnetic order is undecided, since the lowest states are too close to rank with confidence."]}, "run_times": {"this_property": ["Our DFT code, r²SCAN single point with density of states (22 atoms, 144 k-points, 770-point k-mesh for the density of states, spin-polarised): 8.9 min on 16 vCPUs (AMD EPYC)."]}}